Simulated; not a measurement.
{"formula": "La2Zn2O5", "space_group": "Pnma", "property": "surface energy and band edges", "of": {"face": "(0 1 0)", "terminations": ["ZnO, with O at 1.72 Å beneath it as cut", "O, with La at 0.45 Å beneath it as cut"]}, "method": {"name": "r²SCAN on a slab, with HSE06 for the band edges that are marked so", "program": "dft", "known_error": "In our tests on ten faces, ionisation energies were on average 0.4 eV off in HSE06 and 0.8 in r²SCAN, and up to 1.1 and 1.7 too low (MgO), and seven faces' affinities 0.3 and 0.4 eV off on average, and up to 0.9 and 1.2; the surface energy is untested."}, "notes": ["The band edges are the crystal's own, and leave out the face's states in the gap, which either side may hold.", "The cut breaks 6.3 La–O (2.41 Å) and 6.3 Zn–O (1.93 Å) bonds per nm², for the two new faces together.", "The slab's two sides differ, so its energy and stress are their means, and any pair of numbers is in the order of the terminations.", "The slab is bare and stoichiometric. A learned potential (PET-OMat) chose its cut and starting positions, from which r²SCAN relaxed it, with its middle held. A reconstruction may have been missed.", "The remaining notes are on the crystal's structure and ground state.", "The gap of an oxide of Zn, Cd, In or tetravalent Sn in r²SCAN is often half the real one."], "caution": "Some of these results are doubtful; see the notes after them.", "structure": {"cell": {"a": 5.545, "b": 15.868, "c": 5.682}, "sites": [["La", "8d", 0.0288, 0.1133, 0.4882], ["Zn", "4a", 0, 0, 0], ["Zn", "4c", 0.0439, 0.25, 0.9487], ["O", "4c", 0.399, 0.25, 0.8775], ["O", "8d", 0.0353, 0.6415, 0.9189], ["O", "8d", 0.2143, 0.5174, 0.2878]], "relaxed_in": "r²SCAN", "starting_structure": "a calculated one from the Alexandria database", "slab": {"atoms": 72, "thickness_A": 31.7, "surface_cell": {"a": 5.54, "b": 5.68, "gamma": 90.0}}}, "values": {"mean_surface_energy_J_per_m2": 1.14, "ionisation_energy_eV": [4.67, 3.12], "electron_affinity_eV": [2.4, 0.85], "ionisation_energy_hse06_eV": [5.37, 3.89], "electron_affinity_hse06_eV": [1.97, 0.49], "empty_surface_states_below_conduction_bottom_eV": 0.34, "mean_tensile_surface_stress_averaged_over_directions_N_per_m": 0.2, "outer_atoms_move_out_from_slab_middle_A": [{"Zn": -0.17, "O": -0.07}, {"O": -0.02}]}, "ground_state": {"method": "r²SCAN", "program": "dft", "energy_above_hull_meV_per_atom": 52, "magnetic_order": "none"}, "notes_on_the_results": {"notes": ["The lowest of the face's empty states lies only 1.19 eV under the lower of the two vacuum levels. If it's on that side, it may reach well outside the face.", "Another cut of this face gives 1.19 J/m², as the mean of its two sides."]}, "run_times": {"this_property": ["The learned potential PET-OMat, first guess at the structure, which DFT may not use (36 atoms): 12 s on 4 vCPUs (AMD EPYC).", "The learned potential PET-OMat, screening and relaxations of candidate slabs, 4 runs: from 2.1 min (at most 128 atoms, 1 face) to 9.4 min (at most 128 atoms, 12 faces) on 16 vCPUs, summing to 19 min.", "r²SCAN relaxation in a fixed cell, 5 runs (cell with vacuum): from 33 s (36 atoms, 9 k-points, 5 steps) to 4.0 min (72 atoms, 6 k-points, 7 steps) on 4 vCPUs, summing to 9.6 min.", "r²SCAN relaxation in a fixed cell, 5 runs (cell with vacuum): from 37 s (72 atoms, 9 k-points, 6 steps) to 2.6 min (108 atoms, 6 k-points, 9 steps) on 16 vCPUs, summing to 7.5 min.", "r²SCAN single point, 12 runs: from 21 s (36 atoms, 16 k-points, cell with vacuum) to 2.4 min (72 atoms, 8 k-points, cell with vacuum) on 4 vCPUs, summing to 12 min.", "r²SCAN single point, 9 runs (cell with vacuum): from 14 s (72 atoms, 3 k-points) to 99 s (144 atoms, 8 k-points) on 16 vCPUs, summing to 7.8 min.", "r²SCAN single point with band energies, 5 runs (cell with vacuum): from 2.1 min (72 atoms, 16 k-points, bands at 28 k-points) to 5.2 min (144 atoms, 8 k-points, bands at 18 k-points) on 16 vCPUs, summing to 19 min.", "r²SCAN single point with band energies (36 atoms, 18 k-points, bands at 1 k-point): 18 s on 4 vCPUs (AMD EPYC).", "HSE06 single point, 6 runs: from 19 s (36 atoms, 18 k-points) to 3.0 min (72 atoms, 6 k-points, cell with vacuum) on 16 vCPUs, summing to 11 min.", "Together these used 18 vCPU-hours.", "These runs were for 5 cuts of its faces together."]}}